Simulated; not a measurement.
{"formula": "V3Al", "space_group": "Fm-3m", "property": "band gap and magnetic moments under pressure", "method": {"name": "r²SCAN, from cells of slightly less and more volume with the shape and atoms relaxed, at 0 K", "program": "dft", "known_error": "In our tests of r²SCAN on nine mostly stiff crystals without moments, the gap's dE/d ln V was on average 1.0 eV from the measured one and its dE/dP 7 meV per GPa, though a soft crystal's error per GPa can be many times that, and those tests say nothing of a magnet's slopes."}, "notes": ["The remaining notes are on the crystal's structure and ground state.", "In an intermetallic compound, boride, carbide or silicide of a transition metal, the gap in r²SCAN can be too wide as well as too narrow.", "r²SCAN can choose the wrong magnetic order, or give one to a crystal that really has none."], "structure": {"cell": {"a": 6.103}, "sites": [["V", "4a", 0, 0, 0], ["V", "8c", 0.25, 0.25, 0.25], ["Al", "4b", 0.5, 0.5, 0.5]], "relaxed_in": "r²SCAN", "starting_structure": "a calculated one from the Alexandria database"}, "values": {"gap_slope_with_pressure_meV_per_GPa": -8.1, "gap_slope_with_log_volume_eV": 1.2, "least_direct_gap_slope_with_log_volume_eV": 1.2, "log_moment_slope_with_log_volume": 1.22, "hydrostatic_bulk_modulus_GPa": 148}, "ground_state": {"method": "r²SCAN", "program": "dft", "energy_above_hull_meV_per_atom": 0, "band_gap_eV": 0.39, "magnetic_order": "antiferromagnetic"}, "notes_on_the_results": {"notes": ["With 1% less and more volume (steps of 0.01 in ln V), and the shape and atoms relaxed, in the same magnetic order, the pressure changes by +1.51 and −1.45 GPa, which is a bulk modulus of 148 GPa.", "The r²SCAN gap changes by −12 meV when squeezed and by +12 meV when stretched, so dE/d ln V is 1.20 eV and dE/dP is −8.1 meV per GPa.", "The gap stays direct, so the least direct gap has nearly the same slope.", "The integral of the spin density's size, which is 1.26 μB per atom, changes by −1.23% when squeezed and by +1.22% when stretched, so d ln m/d ln V is 1.22."]}, "run_times": {"this_property": ["r²SCAN relaxation in a fixed cell, 3 runs (4 atoms, 9×9×9 k-mesh, spin-polarised, 1 step): 10 to 12 s each on 4 vCPUs (Intel Xeon), summing to 32 s.", "r²SCAN single point with band energies, 3 runs (4 atoms, 9×9×9 k-mesh, bands at 35 k-points, spin-polarised): 10 to 15 s each on 4 vCPUs (Intel Xeon), summing to 35 s.", "Together these used 4.5 vCPU-minutes."]}}